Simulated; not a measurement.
{"formula": "GaAlP2", "space_group": "I-42d", "property": "a calculation that gave no result", "of": {"calculation": "a search for hops corrected by DFT", "settings": {"ion": "P", "by": "vacancy", "directions": 1}}, "method": {"name": "a search for hops corrected by DFT, for the crystal as relaxed in r²SCAN", "program": "UPET 0.3.1, and the DFT code"}, "notes": ["The remaining notes are on the crystal's structure and ground state.", "The gap in r²SCAN is typically 20 to 30% too narrow, by our tests."], "structure": {"cell": {"a": 5.465, "c": 10.935}, "sites": [["Ga", "4a", 0, 0, 0], ["Al", "4b", 0, 0, 0.5], ["P", "8d", 0.2496, 0.25, 0.125]], "relaxed_in": "r²SCAN", "starting_structure": "a calculated one from the Alexandria database"}, "ground_state": {"method": "r²SCAN", "program": "dft", "energy_above_hull_meV_per_atom": 4, "magnetic_order": "none"}, "notes_on_the_results": {"notes": ["No barrier is given for P by vacancies, since DFT didn't settle the saddle in 10 steps from the learned potential's structure. The search ran in the learned potential PET-MAD, in a supercell of 64 atoms that repeats every 10.9 Å, with the crystal's lattice held. The vacancy is made by removing P³⁻, against a uniform background charge. A real vacancy may take a lower charge than that. Energies are counted from the vacancy's lowest form, and the potential's values, with the same correction for the cell's size, are in brackets. Those values and all of the potential's other figures below come from structures that the potential relaxed and DFT didn't. The hop calculated in r²SCAN is one of 3.87 Å along ⟨110⟩, with its saddle at 3.21 eV (2.40). DFT's steps broke off before they had settled the saddle at 3.21 eV, so that energy is only the last step's, and is no result. The potential's own energies, on structures that it relaxed and DFT didn't, give 2.40 eV. Taken as they stand, DFT's give a path along a, or along a like direction in a separate row at 3.21 eV, which includes −0.10 eV for the cell's size, from structures that the potential relaxed and DFT didn't. That figure comes from a run that broke down, so it is no result. In the supercell the potential has 2.50 eV for the saddle that limits its own easiest path, and on the same structures, with no atom moved, a second potential, PET-OMat, has 2.23 eV."]}, "run_times": {"this_calculation": ["The learned potential PET-MAD, relaxations and nudged elastic bands for a vacancy's hops, then single points of the smaller cell in PET-OMat (63 atoms, at least 7 paths, minima and saddles relaxed again with 319 atoms): 73 min on 16 vCPUs (AMD EPYC).", "The learned potential PET-MAD, finite-difference Hessian to precondition DFT's steps, 2 runs (63 atoms): 52 s each on 4 vCPUs (AMD EPYC).", "r²SCAN single point, 20 runs (63 atoms, 1 k-point, charged cell): 11 to 20 s each on 4 vCPUs (AMD EPYC), summing to 5.5 min.", "Together these used 20 vCPU-hours."]}}